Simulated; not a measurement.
{"formula": "Na3CuBr4", "space_group": "I-42m", "property": "effective masses", "method": {"name": "r²SCAN+rVV10 without spin–orbit coupling or phonons, as the bare bands' conductivity masses, averaged over each edge's carriers at 300 K", "program": "The DFT code and BoltzTraP2 26.3.1", "known_error": "We have no test on bands as narrow as its holes', whose masses depend strongly on the functional, and whose real carriers often hop as small polarons, while in our tests the electrons' masses of 12 semiconductors were 8% off HSE06's."}, "notes": ["A carrier's mass is the harmonic mean over directions.", "The distance to the next band is the least at one k-point, among the states within 0.1 eV of the edge.", "A density-of-states mass gives the effective density of states at 300 K, and can lie under the conductivity mass where a band isn't parabolic.", "Values are capped at 50 mₑ. A heavier mass is only rough, and the interpolation's noise can make it far too light.", "The remaining notes are on the crystal's structure and ground state.", "r²SCAN binds monovalent Cu in halides too weakly against divalent Cu and the metal, by 0.3 to 0.5 eV for each Cu atom in our tests against measurement. So it makes the real CuCl, CuBr and CuI unstable, and halides with less Cu too stable.", "r²SCAN+rVV10 puts Cu's and Ag's filled d levels too high, so such a compound's gap is typically 1 to 2 eV too narrow, and can close."], "caution": "The crystal's structure or ground state is in some doubt; see the notes after the results.", "structure": {"cell": {"a": 6.34, "c": 12.172}, "sites": [["Na", "2a", 0, 0, 0], ["Na", "4d", 0, 0.5, 0.25], ["Cu", "2b", 0, 0, 0.5], ["Br", "8i", 0.2261, 0.2261, 0.3857]], "relaxed_in": "r²SCAN+rVV10", "starting_structure": "a calculated one from the Alexandria database"}, "values": {"electron_mass_mₑ": 0.37, "electron_density_of_states_mass_mₑ": 0.36, "effective_density_of_conduction_states_at_300_K_per_cm3": 5.4e+18, "conduction_bottom_at": "Γ", "distance_to_the_next_conduction_band_eV": 1.76, "hole_mass_mₑ": 46, "hole_masses_by_direction_mₑ": {"in the ab plane": 38, "along c": "over 50"}, "hole_density_of_states_mass_mₑ": 33, "effective_density_of_valence_states_at_300_K_per_cm3": 4.8e+21, "valence_top_at": "Γ", "distance_to_the_next_valence_band_eV": 0.0}, "ground_state": {"method": "r²SCAN+rVV10", "program": "dft", "energy_above_hull_meV_per_atom": 127, "magnetic_order": "none"}, "notes_on_the_results": {"notes": ["Holes, whose edge lies at Γ: 37.6 mₑ in the ab plane and 82 along c, with a harmonic mean of 45.9. Their density-of-states mass, with all bands and valleys, is 33.2 mₑ. At the edge's own wavevector, the next band lies 0.03 eV lower. Among the states within 0.1 eV of the edge, that vertical distance falls to zero.", "The remaining notes are on the crystal's structure and ground state.", "Started from a learned potential's guess instead, DFT relaxes the crystal into another form, with space group I-42m and 27.02 Å³ per atom, which is 8 meV per atom lower, and which the energy above the hull doesn't count."]}, "run_times": {"this_property": ["r²SCAN+rVV10 single point with band energies, 3 runs (8 atoms, 36 k-points): from 8 s (bands at 19 k-points) to 13 s (bands at 51 k-points) on 4 vCPUs (Intel Xeon), summing to 33 s.", "r²SCAN+rVV10 single point with band energies, 3 runs (8 atoms, 36 k-points): from 9 s (bands at 97 k-points) to 33 s (bands at 320 k-points) on 16 vCPUs (Intel Xeon), summing to 54 s.", "BoltzTraP2, band interpolation and Boltzmann transport (8 atoms, 6 bands, 173 irreducible k-points): 12 s on 4 vCPUs (AMD EPYC).", "Together these used 17 vCPU-minutes."]}}